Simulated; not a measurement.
{"formula": "Sn3Ge", "space_group": "P-4m2", "property": "phonon-limited electrical resistivity", "method": {"name": "Harmonic phonons and their coupling to the electrons by linear response in PBEsol, with spin–orbit coupling, and then the Boltzmann equation, whose result our own script scales to the converged plasma energy", "program": "dft", "known_error": "In our tests on 16 heavy metals it gave 0.6 to 1.3 times the measured resistivities, and typically 0.85 times."}, "notes": ["The resistivity is the ordered model's. Scattering by disorder is left out, and can far outweigh the phonons', so the disordered alloy's may be many times higher.", "The mesh of phonons stands for a supercell 13 Å wide. The electrons' smearing of 0.4 eV, with which the phonons were calculated, can hide a weak charge-density wave.", "The resistivity that is given without an axis is the inverse of the conductivity's mean over directions, the mean free path is a mean too, and the plasma energy a root mean square.", "In our tests on 19 superconductors, which were without spin–orbit coupling, λ in PBEsol missed the value inferred from experiment by a factor of 1.4 on average.", "It's in PBEsol since the DFT code's linear response in r²SCAN doesn't take spin–orbit coupling.", "The remaining notes are on the crystal's structure and ground state.", "r²SCAN puts grey tin, the reference for Sn, about 0.1 eV per atom too far below white tin, the metal (against the real difference in Mehl et al., arXiv:2010.07168). So a metal's formation energy can be about 0.1 eV too high for each Sn atom, as our fit to measured intermetallics also finds, with a wide scatter. That changes its energy above the hull only where elemental Sn is a competing phase."], "caution": "Some of these results are doubtful; see the notes after them.", "values": {"resistivity_300K_microohm_cm": 23, "resistivity_by_axis_300K_microohm_cm": {"a": 22, "c": 25}, "resistivity_rise_300K_percent_per_K": 0.36, "resistivity_77K_microohm_cm": 4.2, "resistivity_of_8nm_wire_along_best_of_three_axes_300K_microohm_cm": 140, "current_weighted_mean_free_path_300K_nm": 72, "drude_lifetime_300K_fs": 95, "electronic_thermal_conductivity_by_wiedemann_franz_300K_W_per_m_K": 32, "plasma_energy_eV": 1.5, "plasma_energy_by_axis_eV": {"a": 1.5, "c": 1.4}, "root_mean_square_fermi_speed_1e6_m_per_s": 0.62, "states_of_both_spins_at_fermi_level_per_eV_per_atom": 0.07, "electron_phonon_coupling_lambda": 0.05, "transport_electron_phonon_coupling": 0.05, "phonon_energy_below_which_half_of_the_transport_coupling_lies_meV": 14, "phonon_energy_below_which_half_of_the_resistivity_at_77K_lies_meV": 5.6}, "structure": {"cell": {"a": 4.486, "c": 6.37}, "sites": [["Sn", "1a", 0, 0, 0], ["Sn", "2g", 0, 0.5, 0.266], ["Ge", "1c", 0.5, 0.5, 0.5]], "relaxed_in": "r²SCAN", "starting_structure": "an ordered model of a disordered alloy, made by putting other elements into a structure from the Materials Project or the Crystallography Open Database and relaxing it with the learned potential PET-OMat"}, "ground_state": {"method": "r²SCAN", "program": "dft", "energy_above_hull_meV_per_atom": 40, "magnetic_order": "none"}, "notes_on_the_results": {"notes": ["The ground state is a semimetal, whose bands overlap by under 0.5 eV, so the values depend strongly on where the functional puts the bands' edges. Two such crystals that we compared with measurements got only about a third of their measured resistivities.", "The values aren't for the structure given, but for the one to which it relaxes again in PBEsol without spin–orbit coupling, where its volume is 1.0% smaller.", "In μΩ cm, the resistivity is 1207 times the transport coupling, λ_tr, over the square of the plasma energy in eV, times 0.97 for how fully 300 K excites the phonons, and times 0.96 for the rest: the current favours the states that scatter least, and the bands change within kT of the Fermi level. The rise with temperature and the value at 77 K are by Ziman's formula, which at 77 K lay 10 to 80% above the full Boltzmann equation in our tests.", "The wire is a square one along c, the best of three directions at right angles, whose walls scatter every electron diffusely. Wires in other directions may differ: in our two tests on cubic metals, they gave up to 7% more in NiAl, and about twice as much in ReO₃.", "The mean free path isn't scaled to the converged plasma energy, and its convergence with the mesh for the Fermi surface wasn't checked. With an eighth of the points on the mesh for the Fermi surface, the resistivity comes out 3% higher, and changes by up to 4% along single directions, and the wire's differs by 1%. The full mesh's density of states is within 3% of the converged one. The phonons' own mesh wasn't refined. The phonons were calculated directly at only some of the wavevectors that would double the primitive cell, so an instability there could be missed. They are only interpolated at q = (0.5, 0, 0), q = (0.5, 0, 0.5), q = (0.5, 0.5, 0) and q = (0.5, 0.5, 0.5) in the reciprocal axes of the cell that is given."]}, "run_times": {"this_property": ["PBEsol single point (4 atoms, 64 k-points): 3 s on 4 vCPUs (AMD EPYC).", "PBEsol relaxation (4 atoms, 294 k-points, 5 steps): 11 s on 4 vCPUs (AMD EPYC).", "PBEsol relaxation (4 atoms, 1,694 k-points, 5 steps): 12 s on 16 vCPUs (AMD EPYC).", "PBEsol+SOC DFPT electron–phonon coupling with its ground state, Boltzmann resistivity and Eliashberg equations (4 atoms, 486 k-points, 18-point q-mesh, 9,216-point fine k- and q-mesh): 38 min on 60 vCPUs (Intel Xeon).", "Together these used 38 vCPU-hours."]}}